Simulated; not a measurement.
{"formula": "VIrGe", "space_group": "F-43m", "property": "elastic stiffness", "method": {"name": "r²SCAN, from the stresses under strains of about 1% with the atoms relaxed, at 0 K", "program": "dft", "known_error": "In our tests of r²SCAN on semiconductors and insulators without moments, the bulk modulus was typically 6% from the measured one (167 crystals), and the shear modulus 4%, mostly too high (57)."}, "notes": ["The constants are the independent ones, in Voigt's notation.", "The first three moduli are a polycrystal's, as Hill's means of Reuss's and Voigt's bounds, and they give the sound speeds and the Debye temperature. The hydrostatic bulk modulus is a single crystal's, in the limit of zero pressure. The minimum conductivity is Cahill's estimate of what vibrations alone would carry in the same solid fully disordered, at high temperature, and isn't the crystal's.", "An elastically stable crystal can still have unstable vibrations.", "The values leave out spin–orbit coupling.", "The remaining notes are on the crystal's structure and ground state.", "In an intermetallic compound, boride, carbide or silicide of a transition metal, the gap in r²SCAN can be too wide as well as too narrow."], "values": {"bulk_modulus_GPa": 205, "shear_modulus_GPa": 73.9, "young_modulus_GPa": 198, "poisson_ratio": 0.34, "elastically_stable": true, "elastic_constants_GPa": {"C11": 277, "C12": 169, "C44": 91.4}, "density_g_per_cm3": 10.8, "hydrostatic_bulk_modulus_GPa": 205, "bulk_modulus_bounds_GPa": [205, 205], "shear_modulus_bounds_GPa": [71.5, 76.4], "universal_anisotropy_index": 0.34, "bulk_over_shear_modulus": 2.77, "young_moduli_along_x_y_z_GPa": [149, 149, 149], "linear_compressibilities_along_x_y_z_per_TPa": [1.63, 1.63, 1.63], "longitudinal_sound_speed_km_per_s": 5.31, "transverse_sound_speed_km_per_s": 2.62, "mean_sound_speed_km_per_s": 2.94, "debye_temperature_K": 346, "minimum_lattice_thermal_conductivity_W_per_m_K": 0.92}, "structure": {"cell": {"a": 5.797}, "sites": [["V", "4a", 0, 0, 0], ["Ir", "4c", 0.25, 0.25, 0.25], ["Ge", "4b", 0.5, 0.5, 0.5]], "relaxed_in": "r²SCAN", "starting_structure": "a calculated one from the Alexandria database"}, "ground_state": {"method": "r²SCAN", "program": "dft", "energy_above_hull_meV_per_atom": 0, "magnetic_order": "none"}, "run_times": {"this_property": ["r²SCAN relaxation in a fixed cell for the elastic constants, 2 runs (3 atoms, 1,024 k-points, 4 steps): 22 to 26 s each on 4 vCPUs (AMD EPYC)."]}}